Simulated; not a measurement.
{"formula": "KFeGaF6", "space_group": "C2/c", "property": "effective masses", "method": {"name": "r²SCAN+U without spin–orbit coupling or phonons, as the bare bands' conductivity masses, averaged over each edge's carriers at 300 K", "program": "The DFT code and BoltzTraP2 26.3.1"}, "notes": ["A carrier's mass is the harmonic mean over directions.", "The distance to the next band is the least at one k-point, among the states within 0.1 eV of the edge.", "A density-of-states mass is that of one band with both spins which would hold as many carriers.", "The moments are held in their order, which a real crystal may have lost at 300 K. Another order, even of nearly the same energy, can halve or double a heavy mass.", "Values are capped at 50 mₑ. A heavier mass is only rough, and the interpolation's noise can make it far too light.", "These masses can depend strongly on the U, and with the same U two codes differed by a quarter in one of our tests. Real carriers in such a crystal may hop as small polarons, which are left out.", "Coordinates of k are in the reciprocal axes of the conventional cell.", "The remaining notes are on the crystal's structure and ground state.", "The crystal's structure is within 0.1 Å of space group P-31c.", "In our tests on five chlorides and bromides, the gap in r²SCAN with a U was up to 1.5 eV too narrow. We have tested no fluoride, whose gap may be several eV too narrow.", "r²SCAN+U can choose the wrong magnetic order, or give one to a crystal that really has none.", "With a U, an order of the d orbitals can distort a crystal far more than it really does."], "caution": "Some of these results are doubtful; see the notes after them.", "values": {"electron_mass_mₑ": 0.6, "electron_masses_by_direction_mₑ": {"along b": 0.57, "along a": 0.58, "along c": 0.68}, "electron_density_of_states_mass_mₑ": 0.38, "effective_density_of_conduction_states_at_300_K_per_cm3": 5.9e+18, "conduction_bottom_at": "Γ", "distance_to_the_next_conduction_band_of_its_spin_eV": 0.76, "distance_to_the_conduction_bottom_of_the_other_spin_eV": 0.12, "hole_mass_mₑ": "over 50", "hole_masses_by_direction_mₑ": {"along a": 38, "along b": "over 50", "along c": "over 50"}, "hole_density_of_states_mass_mₑ": 27, "effective_density_of_valence_states_at_300_K_per_cm3": 3.6e+21, "valence_top_at": "zone-boundary point k = (0.5, 0.5, 0)", "distance_to_the_next_valence_band_of_its_spin_eV": 0.0, "distance_to_the_valence_top_of_the_other_spin_eV": 1.92}, "structure": {"cell": {"a": 5.339, "b": 9.292, "c": 11.212, "beta": 90.04}, "sites": [["K", "4a", 0, 0, 0], ["Fe", "4e", 0, 0.3336, 0.25], ["Ga", "4e", 0, 0.667, 0.25], ["F", "8f", 0.1225, 0.4882, 0.8445], ["F", "8f", 0.1656, 0.1962, 0.8466], ["F", "8f", 0.2025, 0.1802, 0.343]], "relaxed_in": "r²SCAN+U (U = 2.5 eV on Fe)", "starting_structure": "a calculated one from the Alexandria database"}, "ground_state": {"method": "r²SCAN+U", "program": "dft", "energy_above_hull_meV_per_atom": 14, "magnetic_order": "ferromagnetic", "kind_of_order_is_decided_in_this_method": false}, "notes_on_the_results": {"notes": ["Holes, whose edge lies at the zone-boundary point k = (0.5, 0.5, 0): 37.6 mₑ along a, 130 along b and 2100 along c, with a harmonic mean of 86. Their density-of-states mass, that of one band with both spins which would hold as many carriers as all their valleys do, is 27.2 mₑ. At the edge's own wavevector, the next band of its spin lies 0.01 eV lower. Among the states within 0.1 eV of the edge, that vertical distance falls to zero. The other spin's edge lies about 1.92 eV lower.", "HSE06 puts the valence top near k = (0.6, 0, −0.25), so the holes' masses may differ from these.", "The remaining notes are on the crystal's structure and ground state.", "The crystal's relaxation began in space group P-31c with 18 atoms in the primitive cell, and didn't keep that symmetry.", "The magnetic order is undecided, since the lowest states are too close to rank with confidence.", "The gap depends on the order: in r²SCAN+U and on the same k-points, another state, with opposed spins and no net moment, has a gap that is 0.07 eV wider."], "on_the_method": {"known_error": "We have no test on magnets or on bands as narrow as its holes', whose masses depend strongly on the functional and the U, and whose real carriers often hop as small polarons."}}, "run_times": {"this_property": ["r²SCAN+U single point with band energies, 7 runs (18 atoms, 147 k-points, spin-polarised): from 10 s (bands at 1 k-point) to 63 s (bands at 320 k-points) on 16 vCPUs, summing to 3.5 min.", "BoltzTraP2, band interpolation and Boltzmann transport (18 atoms, 6 bands, 338 irreducible k-points): 17 s on 4 vCPUs (Intel Xeon).", "Together these used 58 vCPU-minutes."]}}